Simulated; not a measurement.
{"formula": "LiGeF3", "space_group": "R-3", "property": "spin–orbit splittings at the band edges", "method": {"name": "r²SCAN with spin–orbit coupling", "program": "dft", "known_error": "In our tests on 11 semiconductors with no atom heavier than tellurium, r²SCAN's split-off energies were typically 5% under the measured ones (in Carrier and Wei, arXiv:cond-mat/0403409), while its gaps are usually too narrow, and its spin splittings have had only one test against measurement (Sakano et al., arXiv:1205.3005)."}, "notes": ["The bands, and so the gap, were made self-consistent with spin–orbit coupling, with no atom moved.", "The crystal has an inversion, which with time reversal keeps every level twofold, so no band's spins are split.", "Coordinates of k are in the reciprocal axes of the conventional cell.", "The remaining notes are on the crystal's structure and ground state.", "The gap of a halide in r²SCAN+rVV10 is typically 25 to 35% too narrow, by our tests."], "values": {"r²SCAN_gap_without_the_coupling_eV": 3.82, "r²SCAN_gap_with_the_coupling_eV": 3.81, "valence_top_at": "Γ", "conduction_bottom_at": "near k = (0.33, 0.32, 0.48)", "valence_spin_splitting_meV": 0, "valence_spin_splitting_coefficient_α_eV_Å": 0, "conduction_spin_splitting_meV": 0, "conduction_spin_splitting_coefficient_α_eV_Å": 0}, "structure": {"cell": {"a": 4.804, "c": 20.384}, "sites": [["Li", "6c", 0, 0, 0.167], ["Ge", "6c", 0, 0, 0.3934], ["F", "18f", 0.0014, 0.3213, 0.5557]], "relaxed_in": "r²SCAN+rVV10", "starting_structure": "a calculated one from the Alexandria database"}, "ground_state": {"method": "r²SCAN+rVV10", "program": "dft", "energy_above_hull_meV_per_atom": 66, "magnetic_order": "none"}, "notes_on_the_results": {"notes": ["Without the coupling, neither edge is a threefold level that lies clear of the other bands, so no split-off energy is given."]}, "run_times": {"this_property": ["r²SCAN single point, 2 runs (10 atoms): 5 s (81 k-points) and 8 s (320 k-points) on 4 vCPUs (Intel Xeon).", "r²SCAN single point with band energies, 3 runs (10 atoms, 81 k-points): from 7 s (bands at 19 k-points) to 12 s (bands at 41 k-points) on 4 vCPUs (Intel Xeon), summing to 27 s.", "r²SCAN+SOC single point with band energies (10 atoms, 81 k-points, with a search for the band edges over many further k-points): 7 s on 16 vCPUs (AMD EPYC).", "Together these used 4.5 vCPU-minutes."]}}